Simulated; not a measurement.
{"formula": "WNi3Pt12", "space_group": "P4/mmm", "property": "Bader charges", "method": {"name": "r²SCAN, with Bader's analysis of the density", "program": "our DFT code", "known_error": "In our tests on over 100 crystals, our DFT code's and VASP's mean charges of an element differed by 0.01 e in the median, and by about 0.3 e at most, in perchlorates, where our DFT code's match a calculation with all the electrons."}, "notes": ["Sites are numbered by element in the order of the structure's list, and are given only where an element's atoms differ by 0.05 e or more.", "A Bader charge is not an oxidation state: in a salt it's usually smaller, and in an alloy it also counts how the atoms share the space.", "Our own script averages the atoms' charges, and gives any maximum of the density on a bond between two like atoms of a non-metal or metalloid to those atoms.", "Electrons between the atoms, as in an electride, count as an atom's unless the density has a maximum there.", "The values leave out spin–orbit coupling.", "The remaining notes are on the crystal's structure and ground state.", "r²SCAN can give a metal moments that are too large, or that the real one lacks, and can choose the wrong order."], "values": {"mean_charges_e": {"W": 1.46, "Ni": 0.53, "Pt": -0.25}, "charges_of_unlike_sites_e": {"Ni1": 0.58, "Ni2": 0.51, "Pt1": -0.42, "Pt2": -0.17, "Pt3": -0.23, "Pt4": -0.31, "Pt5": -0.19}, "mean_basin_volumes_Å3": {"W": 12.2, "Ni": 10.1, "Pt": 15.9}}, "structure": {"cell": {"a": 3.888, "c": 15.405}, "sites": [["W", "1a", 0, 0, 0], ["Ni", "1b", 0, 0, 0.5], ["Ni", "2g", 0, 0, 0.2548], ["Pt", "1c", 0.5, 0.5, 0], ["Pt", "1d", 0.5, 0.5, 0.5], ["Pt", "2h", 0.5, 0.5, 0.2521], ["Pt", "4i", 0, 0.5, 0.1255], ["Pt", "4i", 0, 0.5, 0.3767]], "relaxed_in": "r²SCAN", "starting_structure": "a calculated one from the Alexandria database"}, "ground_state": {"method": "r²SCAN", "program": "our DFT code", "energy_above_hull_meV_per_atom": 40, "magnetic_order": "antiferromagnetic"}, "run_times": {"this_property": ["Our DFT code, r²SCAN single point with Bader charges (32 atoms, 432 k-points, spin-polarised): 4.6 min on 16 vCPUs (Intel Xeon)."]}}